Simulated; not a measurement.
{"material": "amorphous La₈₈Al₁₂ oxide", "nominal_atomic_percent": {"Al": 4.8, "La": 35.2, "O": 60.0}, "how_its_cells_were_made": "The learned potential PET-MAD-S 1.6 cooled 6 melts of about 100 atoms (starting temperature 3600 to 3900 K) at 80 to 86 K/ps, with its pressure corrected to DFT's, to 45% of their starting temperature, and then to 300 K in a few ps. VASP, in r²SCAN+rVV10 without spin, then relaxed each glass's atoms and volume at 0 K. Springs kept the hot anions from pairing. So fast a quench leaves more disorder than a real glass has, and the composition may really crystallise or unmix.", "cell": "Number 5 of 6. One cell's values scatter about the glass's.", "atoms_in_the_cell": {"Al": 5, "La": 35, "O": 60}, "structure": {"method": "A learned potential's quench, last relaxed in r²SCAN+rVV10 by our DFT code.", "cubic_cell_side_angstrom": 11.865, "positions_angstrom": {"Al": [[6.54, 6.85, 0.06], [10.72, 10.49, 11.56], [4.76, 11.3, 8.39], [9.68, 5.16, 3.99], [0.45, 4.6, 5.81]], "La": [[4.3, 8.74, 1.95], [4.71, 4.58, 2.26], [9.93, 6.24, 7.18], [7.65, 4.16, 9.37], [10.36, 1.53, 2.38], [1.96, 6.64, 3.45], [8.9, 7.88, 10.11], [6.66, 7.31, 3.93], [8.2, 10.3, 1.64], [3.76, 5.22, 6.54], [6.88, 1.44, 11.67], [10.64, 1.73, 10.22], [2.17, 10.45, 10.09], [1.41, 1.47, 7.52], [3.45, 10.16, 5.36], [2.23, 2.6, 4.18], [3.54, 6.69, 10.75], [3.87, 2.78, 9.75], [8.27, 11.5, 8.87], [1.49, 3.19, 0.56], [5.87, 9.95, 10.93], [3.87, 0.35, 1.46], [9.69, 4.67, 0.63], [11.11, 10.58, 6.68], [5.88, 7.81, 8.02], [0.31, 4.91, 9.68], [1.39, 7.84, 7.65], [7.13, 2.43, 3.22], [4.89, 1.83, 6.46], [7.27, 10.99, 5.01], [7.04, 4.53, 5.87], [9.63, 2.04, 6.14], [10.42, 8.13, 4.08], [0.35, 7.73, 0.27], [0.73, 10.71, 2.48]], "O": [[9.4, 3.41, 3.98], [2.39, 4.26, 2.4], [11.32, 10.57, 4.38], [11.12, 2.64, 0.57], [0.86, 2.55, 9.62], [10.94, 1.04, 7.75], [10.83, 7.05, 9.28], [5.93, 0.11, 9.53], [4.28, 6.76, 3.32], [7.96, 11.01, 11.26], [1.35, 10.22, 7.68], [6.75, 4.86, 3.42], [8.88, 11.41, 6.53], [9.83, 6.07, 2.52], [3.39, 0.53, 8.57], [7.14, 1.83, 5.54], [8.32, 9.12, 3.83], [5.89, 7.56, 10.42], [5.28, 2.2, 1.83], [2.9, 0.73, 5.49], [0.03, 5.41, 0.11], [7.87, 6.43, 8.33], [10.94, 8.28, 6.42], [5.45, 9.44, 4.31], [8.0, 6.02, 11.42], [8.34, 0.33, 3.23], [1.71, 8.11, 10.08], [3.64, 6.72, 8.3], [0.59, 10.23, 0.03], [4.55, 3.35, 4.76], [5.73, 3.84, 7.68], [8.44, 2.55, 1.21], [1.22, 1.32, 2.42], [9.99, 8.92, 0.12], [5.8, 6.52, 6.01], [6.69, 8.29, 1.11], [8.65, 6.23, 5.05], [10.35, 11.51, 1.11], [0.23, 2.84, 5.7], [10.03, 4.1, 10.11], [0.45, 5.43, 7.35], [2.38, 8.01, 5.53], [3.69, 10.2, 0.0], [0.33, 8.32, 2.63], [11.18, 5.55, 4.87], [4.33, 9.7, 8.96], [5.98, 11.24, 1.24], [2.55, 7.44, 1.09], [5.93, 3.26, 10.66], [8.96, 3.93, 7.14], [5.36, 11.23, 6.72], [2.64, 4.57, 10.68], [8.33, 1.84, 9.76], [1.99, 4.88, 5.06], [10.5, 11.08, 9.93], [7.5, 9.32, 8.85], [2.99, 3.17, 7.42], [5.13, 6.03, 0.59], [2.98, 10.41, 3.04], [3.06, 1.57, 11.6]]}}, "density": {"method": "The volume that VASP's r²SCAN+rVV10 gave after the learned potential's quench.", "known_error": "It was 4% from the measured density (root mean square) in 45 oxide glasses and dense films.", "g_per_cm3": 5.92}, "thermal_conductivity": {"method": "Calculated by the harmonic theory of Allen and Feldman, in r²SCAN+rVV10 without spin, by our plane-wave PAW DFT code. That relaxed the cell's atoms again at its volume, to 0.003 eV/Å, and found its force constants by perturbation theory, at 500 eV and Γ. They were interpolated to 4×4×4 wavevectors, with the long-ranged forces of the Born charges. A mode's diffusivity sums its couplings to the others by the heat flux, and we gave that sum's delta function a Gaussian's standard deviation of 0.81 meV, which is four spacings of the lower half of the modes. The modes have Bose–Einstein statistics, and the structure is frozen at every temperature. Anharmonicity, the long free paths of sound waves, any electrons' heat and a film's interfaces are left out.", "known_error": "It usually reads low, and it failed its check on films. For about 55 bulk oxide glasses at room temperature, it gave a median 0.8 of the measured value, and 0.65 to 1.1 for eight in ten. About a quarter of those were measured as diffusivities, which we multiplied by our own heat capacities. For 19 oxide and nitride films the median was 0.8 too, but that range was 0.5 to 1.6, and it predicted the changes between one laboratory's films no better than assuming none. In–Zn and In–Ga–Zn oxides read 0.45 to 0.75, and no oxide of Hf or Zr could be checked. Other temperatures are nearly unchecked, and the cold values can be much lower still, as Si₃N₄'s was at 100 K.", "cautions": ["Some of these results are doubtful; see the notes after them."], "at_300_k_w_per_m_k": 0.706, "along_x_y_and_z_at_300_k_w_per_m_k": [0.718, 0.67, 0.729], "by_temperature_w_per_m_k": {"100 K": 0.424, "150 K": 0.548, "200 K": 0.626, "250 K": 0.674, "300 K": 0.706, "400 K": 0.742, "500 K": 0.761, "600 K": 0.772}, "notes_on_the_results": {"cautions": ["In this cell, some interpolated modes away from Γ are imaginary, and are left out."]}}, "dielectric_response": {"method": "Perturbation theory in r²SCAN+rVV10 by our DFT code, on a shifted 2×2×2 mesh, with the ions' part from the harmonic modes at Γ. One soft mode can dominate that part in a cell.", "known_error": "These weren't themselves checked against measurements. In 356 oxide cells both constants were a median 2% above those of a method in VASP, whose static constant erred by about 25% against measured oxides. That one was 1.6 to 1.8 times too high for five of nine films with much La or Zr, and only 0.4 to 0.6 of the four highest measured constants, those of Nb₂O₅, SrTa₂O₆, LaLuO₃ and a bismuth borate.", "electronic_dielectric_constant": 4.12, "static_dielectric_constant": 23.9, "mean_born_charges_e": {"Al": 2.6, "La": 4.03, "O": -2.56}}, "run_times": ["r²SCAN+rVV10 relaxation, perturbation theory with a field and Allen–Feldman sums in our DFT code (100 atoms): 756 s on 16 vCPUs (AMD EPYC)."]}